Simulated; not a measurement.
{"formula": "InAlRuO6", "space_group": "P-31c", "property": "magnetic ordering temperature, exchange couplings and magnons", "method": {"name": "r²SCAN linear response, with a classical Monte Carlo", "program": "The DFT code and UppASD 6.0.2"}, "notes": ["These values belong to the calculated collinear order, which may well not be the real one, and another order would have others.", "The spins are turned slightly, with all the electrons free to relax, and the energy is mapped on E = −Σ J e·e over pairs of unit vectors, so a positive J favours parallel spins.", "The Curie–Weiss temperature is much rougher than an ordering temperature, and can have the wrong sign where couplings compete.", "A coupling's neighbours are the number of such pairs that an atom of its first site has, on average.", "The remaining notes are on the crystal's structure and ground state.", "Without a U, r²SCAN can turn an insulating oxide or halide with moments into a metal.", "r²SCAN can give a metal moments that are too large, or that the real one lacks, and can choose the wrong order."], "caution": "Some of these results are doubtful; see the notes after them.", "structure": {"cell": {"a": 4.969, "c": 9.088}, "sites": [["In", "2b", 0, 0, 0], ["Al", "2c", "1/3", "2/3", 0.25], ["Ru", "2d", "2/3", "1/3", 0.25], ["O", "12i", 0.0039, 0.3612, 0.137]], "relaxed_in": "r²SCAN", "starting_structure": "a calculated one from the Alexandria database"}, "values": {"curie_temperature_K": 239, "mean_field_temperature_K": 321, "curie_weiss_temperature_K": 321, "model_keeps_the_order": true, "magnon_bandwidth_meV": 119, "spin_wave_stiffness_meV_Å2": 266, "exchange_stiffness_pJ_per_m": 2.2, "mean_spins_with_what_they_induce_μB": {"Ru": 2.0}, "chief_couplings": [{"pair": "Ru–Ru", "distance_Å": 4.97, "neighbours": 6, "J_meV": 7.81}, {"pair": "Ru–Ru", "distance_Å": 5.37, "neighbours": 6, "J_meV": 7.93}, {"pair": "Ru–Ru", "distance_Å": 7.32, "neighbours": 6, "J_meV": -0.46}, {"pair": "Ru–Ru", "distance_Å": 8.61, "neighbours": 6, "J_meV": -0.81}, {"pair": "Ru–Ru", "distance_Å": 8.85, "neighbours": 12, "J_meV": -0.46}]}, "ground_state": {"method": "r²SCAN", "program": "dft", "energy_above_hull_meV_per_atom": 50, "magnetic_order": "ferromagnetic"}, "notes_on_the_results": {"notes": ["An oxide or a halide without a gap is often a false metal, whose couplings can be far from the real crystal's.", "In this calculation it is a metal.", "All of one atom's couplings add up to: Ru +82.9 meV. The model fades them out between 12 and 24 Å, and each sum is of the faded ones, though the chief couplings are given whole.", "In the model this order is stable against every small turn, so no spiral, canting or other order lies lower.", "The magnons are from linear spin-wave theory without anisotropy. Their stiffness is the geometric mean of three principal values that run from 210 to 450 meV Å². The higher magnons would be broadened by the electrons' spin flips.", "The response is on a k-mesh of 600 points, with a smearing of 0.1 eV.", "A metal's distant couplings converge slowly. In our test on 142 metals of up to 16 atoms, by the force theorem, a k-mesh 1.5 times as fine, with the couplings faded out by 36 Å, changed the mean-field temperature by a median 1%. It changed those stiffnesses and magnon speeds that we would give as values by a median 3%, and one in ten by over 14%, and it reversed the order's stability against small turns in 9 of the metals.", "The remaining notes are on the crystal's structure and ground state.", "The Ru ions lie on a symmetry axis and, by a rough count from the net moment, may have their d level partly filled. Uniform strains that split it led to no clearly lower state, but no run started from a Jahn–Teller distortion that alternates from ion to ion. So r²SCAN could have missed a gap that needs such a distortion, or an order of the orbitals or charges.", "The ground state leaves out spin–orbit coupling, which is strong on Ru, and can change or remove the moments, and with them the order and any gap."]}, "run_times": {"this_property": ["r²SCAN single point (18 atoms, 75 k-points, spin-polarised, light settings): 9 s on 4 vCPUs (AMD EPYC).", "r²SCAN single point with exchange couplings (18 atoms, 600 k-points, spin-polarised): 8.2 min on 8 vCPUs (Intel Xeon).", "UppASD, classical Heisenberg Monte Carlo temperature scan with the model's ground state and spin waves (2 spins and 604 couplings per cell, supercells of some thousands of spins): 3.9 min on 2 vCPUs (AMD EPYC).", "Together these used 74 vCPU-minutes."]}}